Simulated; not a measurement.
{"formula": "GaV4S8", "space_group": "F-43m", "property": "relaxed structure and ground state", "method": {"name": "PBEsol", "program": "VASP 6.6.1", "in_general": "The crystal is relaxed with density functional theory in VASP, a plane-wave PAW code, using PBEsol, a GGA functional, with spin. DFT starts from a learned potential's guess (PET-MAD or PET-OMat) where that lies near the starting structure, and from the starting structure too where the guess goes far. A few collinear magnetic orders are tried wherever a moment survives, and the relaxation keeps the starting symmetry unless such an order lowers it. All this is at 0 K, for perfectly ordered crystals, without zero-point energy, spin–orbit coupling, a Hubbard U or long-range dispersion forces. VASP gives the energies, forces and stresses, and our own optimiser moves the atoms and the cell, with the stress corrected for the finite cutoff.", "caveats": ["The ground state's runs didn't search the filling of the open d or f shell, so a state of lower energy, perhaps with a gap, may have been missed."]}, "caution": "Some of these results are doubtful; see the notes after them.", "values": {"volume_Å3_per_atom": 16.55, "density_g_per_cm3": 4.09, "formation_energy_eV_per_atom": -0.998, "band_gap_eV": 0.0, "magnetic_order": "ferromagnetic", "net_spin_moment_μB_per_formula_unit": 0.51, "largest_atomic_spin_moment_μB": 0.11}, "structure": {"cell": {"a": 9.512}, "sites": [["Ga", "4a", 0, 0, 0], ["V", "16e", 0.3961, 0.3961, 0.3961], ["S", "16e", 0.1376, 0.1376, 0.1376], ["S", "16e", 0.6305, 0.6305, 0.6305]], "relaxed_in": "PBEsol", "starting_structure": "a measured one from the Crystallography Open Database", "before_relaxation": {"space_group": "F-43m", "cell": {"a": 9.661}, "sites": [["Ga", "4a", 0, 0, 0], ["V", "16e", 0.394, 0.394, 0.394], ["S", "16e", 0.1358, 0.1358, 0.1358], ["S", "16e", 0.6293, 0.6293, 0.6293]]}}, "measured": ["Measured at an unlisted temperature: a = 9.661 Å (Pocha et al., Chemistry of Materials 12, 2882, 2000; COD 4002263). The relaxed volume is 4.6% smaller. In the measured cell, the relaxed fractional coordinates put every atom within 0.04 Å of its measured place."], "notes_on_the_results": {"notes": ["Relaxed GaV₄S₈: space group F-43m, 13 atoms in the primitive cell, 16.55 Å³ per atom, 4.09 g/cm³", "Neighbours: Ga has 4 S at 2.27 Å [GaS₄ tetrahedron]. V has 6 S (3 at 2.26 and 3 at 2.50 Å) and 3 V at 2.80 Å [VS₆ octahedron, uneven bonds, angles 74 to 102°]. S1 has 1 Ga at 2.27 Å and 3 V at 2.50 Å. S2 has 3 V at 2.26 Å.", "Formation energy: −0.998 eV per atom, from α-Ga (space group Cmce), bcc V (space group Im-3m) and orthorhombic S₈ (space group Fddd).", "Magnetism: undecided, since the lowest states are too close to rank with confidence. One has no moments, and the results here are for another, which is ferromagnetic, with a net moment of 0.51 μB per formula unit (μ₀M = 0.027 T). The moments within atomic spheres, whose radii are about 0.4 of each atom's shortest bond and so grow with it, are V 0.11 μB. DFT often gives a metal weak moments that the real one lacks, so these may not be real.", "This is the lowest state found from six collinear starts. On the structure relaxed from parallel spins, rougher runs with fewer k-points give the states these energies in meV per V: parallel, 0; no moments, +1.1. With the full k-points, and relaxed only where that promised a gain, the best other state lies 0.7 meV per V higher.", "Band gap (PBEsol): none, so it is a metal. The density of states at the Fermi level, averaged over about 0.1 eV, is 0.62 per eV per atom. Its spin polarisation is 28%, in favour of the majority spin. It isn't a half-metal: the minority spin has a gap of 0.14 eV, but the Fermi level lies 0.15 eV above it."]}, "run_times": {"this_calculation": ["VASP, PBEsol single point, 8 runs (13 atoms): from 25 s (3×3×3 k-mesh, spin-polarised, light settings) to 2.1 min (6×6×6 k-mesh, spin-polarised) on 16 vCPUs, summing to 8.7 min.", "VASP, PBEsol single point, 3 runs (26 atoms, 64 k-points, spin-polarised, light settings): 2.8 to 11 min each on 32 vCPUs, summing to 18 min.", "The learned potential PET-OMat, finite-difference Hessian to precondition DFT's relaxation, 2 runs (13 atoms): 14 to 15 s each on 4 vCPUs (AMD EPYC).", "VASP, PBEsol relaxation, 2 runs (13 atoms, 5×5×5 k-mesh, spin-polarised, 4 steps): 2.8 to 4.2 min each on 16 vCPUs (Intel Xeon).", "VASP, PBEsol single point with band energies (13 atoms, 6×6×6 k-mesh, bands at 32 k-points, spin-polarised): 4.1 min on 16 vCPUs (AMD EPYC).", "Together these used 15 vCPU-hours."]}}